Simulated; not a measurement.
{"formula": "Ca2GeO4", "space_group": "I4/mmm", "property": "orbital make-up of the electronic states", "method": {"name": "r²SCAN, with Löwdin's projections of the states", "program": "our DFT code", "known_error": "In our tests on 61 crystals, our DFT code and VASP agreed within 0.05 eV on a centre and 1 point on a share nine times in ten, but another choice of orbitals often changes a share by 10 to 60% of itself, and typically moves a centre by 0.1 eV, or by 0.3 for an early metal's d and 0.7 for a metal's p."}, "notes": ["Our DFT code projects the states on free atoms' orbitals, made orthogonal by Löwdin's method, and our own script averages over energy, so counts and shares are approximate.", "A shell's centre is the mean energy of the middle 80% of its filled states, over all its element's atoms, and its marks are the means around their 10% and 90% points. Its count includes its share of the bonds, so a formally empty shell has one too.", "What a shell has below the lowest energy that is counted, as in the 2s bands of N, O and F, is left out, so its count can be short.", "Energies are from the valence-band top, and states are counted down to −12 eV, or −17 for Ge 4s. A shell may have gaps between its marks, so its centre is a mean and needn't be a level. Weight in a distant band can pull a mark far out, and the centre too.", "The shares of the highest filled and the lowest empty state are means over any states that are degenerate with them. Those within 0.3 eV can differ, since a flatter band nearby can outweigh that state.", "The empty d shell of Ca is projected on for the shares, and not for the counts.", "The d shell of Ca is wide enough to take in part of the neighbours' states, so its weight in the filled states can be too high.", "The remaining notes are on the crystal's structure and ground state.", "A real form can lie above another if it is made at high pressure or temperature. DFT can also misrank two forms, as r²SCAN puts rutile above anatase, and hcp Co above bcc.", "The gap in r²SCAN is typically 20 to 30% too narrow, by our tests."], "caution": "Some of these results are doubtful; see the notes after them.", "structure": {"cell": {"a": 3.73, "c": 11.706}, "sites": [["Ca", "4e", 0, 0, 0.3543], ["Ge", "2a", 0, 0, 0], ["O", "4c", 0, 0.5, 0], ["O", "4e", 0, 0, 0.1614]], "relaxed_in": "r²SCAN", "starting_structure": "a calculated one from the Materials Project"}, "values": {"filled_shells": {"Ge 4s": {"electrons_per_atom": 0.5, "centre_eV": -7.94, "lower_mark_eV": -10.6, "upper_mark_eV": -4.1}, "Ge 4p": {"electrons_per_atom": 0.9, "centre_eV": -4.94, "lower_mark_eV": -7.5, "upper_mark_eV": -2.7}, "O 2p": {"electrons_per_atom": 5.2, "centre_eV": -2.15, "lower_mark_eV": -5.3, "upper_mark_eV": -0.6}}, "shares_within_0.3_eV_of_the_valence_band_top_percent": {"O 2p": 96, "Ca 3d": 3, "the rest": 1}, "shares_within_0.3_eV_of_the_conduction_band_bottom_percent": {"Ge 4s": 37, "O 2p": 20, "Ca 3d": 2, "the rest": 41}, "shares_of_the_highest_filled_state_percent": {"O 2p": 98, "Ca 3d": 1, "the rest": 1}, "shares_of_the_lowest_empty_state_percent": {"Ge 4s": 35, "O 2p": 17, "Ca 3d": 2, "the rest": 46}}, "ground_state": {"method": "r²SCAN", "program": "our DFT code", "energy_above_hull_meV_per_atom": 99, "magnetic_order": "none"}, "notes_on_the_results": {"notes": ["The rest of the states lies in shells that aren't named, such as most elements' outer s, or in no orbital, as between the atoms. At the conduction-band bottom it is so large that the named shells are a poor description. Most metals' empty p shells aren't projected on, so their neighbours' counts and shares take in part of that weight.", "The remaining notes are on the crystal's structure and ground state.", "The crystal lies 99 meV per atom above another structure of this formula, a measured one (COD 2104154) in space group Pnma."]}, "run_times": {"this_property": ["Our DFT code, r²SCAN single point with density of states, 2 runs (7 atoms, 7×7×7 k-mesh, 16×16×16 k-mesh for the density of states): 6 to 7 s each on 16 vCPUs (AMD EPYC).", "Of these, the runs added for the analysis of the shells used 96 vCPU-seconds.", "Of these, the runs added for the analysis of the band edges used 1.9 vCPU-minutes."]}}